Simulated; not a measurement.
{"formula": "MnGa2Br8", "space_group": "C2/m", "property": "relaxed structure and formation energy", "method": {"name": "r²SCAN+U+rVV10 (U = 1.7 eV on Mn)", "program": "dft", "known_error": "On oxides and halides with a U in our tests, it missed measured formation enthalpies by 0.03 eV per atom and volumes by 2% on average. Its competing phases and elements may have used any of our builds. Put on one zero, their energies agreed within 0.13 meV per atom in nine of ten, but about one magnetic run in fifty ended in another state."}, "notes": ["A learned potential took the relaxation's first steps, and DFT finished it. No distortion of lower symmetry was looked for, except any that an order of spins or orbitals brings, so the crystal may be unstable against one.", "The hull is built from a list of measured and predicted phases of these elements, in the same method. Most of those were relaxed by a learned potential and then loosely by DFT, which in a few left the potential's cell as it was.", "The energies of the metals with a U, and of O₂, F₂ and Cl₂, each have a shift that is fitted to measured formation enthalpies.", "A label such as Br1 counts that element's sites, in the structure's order.", "The formation energy is relative to Mn's fitted energy, α-Ga and solid Br₂.", "Our list of phases has no other structure of this formula, so none was compared.", "Its gap is called direct or indirect in the zone of the magnetic cell, which is twice as large as the crystal's primitive cell and folds its bands.", "In our tests on five chlorides and bromides, the gap in r²SCAN with a U was up to 1.5 eV too narrow.", "r²SCAN+U+rVV10 can choose the wrong magnetic order, or give one to a crystal that really has none."], "caution": "Some of these results are doubtful; see the notes after them.", "structure": {"cell": {"a": 13.345, "b": 8.035, "c": 6.313, "beta": 92.99}, "sites": [["Mn", "2a", 0, 0, 0], ["Ga", "4i", 0.1782, 0, 0.6226], ["Br", "4i", 0.1747, 0, 0.2501], ["Br", "4i", 0.3428, 0, 0.7418], ["Br", "8j", 0.086, 0.2267, 0.7558]], "relaxed_in": "r²SCAN+U+rVV10 (U = 1.7 eV on Mn)", "before_relaxation": {"source": "a calculated one from the Open Quantum Materials Database", "space_group": "C2/m", "cell": {"a": 12.289, "b": 10.456, "c": 6.419, "beta": 94.85}, "sites": [["Mn", "2a", 0, 0, 0], ["Ga", "4i", 0.2, 0, 0.6451], ["Br", "4i", 0.1899, 0, 0.2733], ["Br", "4i", 0.3812, 0, 0.7694], ["Br", "8j", 0.098, 0.1751, 0.7756]]}}, "values": {"formation_energy_eV_per_atom": -1.01, "energy_above_hull_meV_per_atom": 0, "band_gap_eV": 3.22, "gap_is_direct": true, "least_direct_gap_eV": 3.22, "density_g_per_cm3": 4.1, "volume_Å3_per_atom": 30.73, "magnetic_order": "antiferromagnetic", "kind_of_order_is_decided_in_this_method": true, "net_moment_μB_per_formula_unit": 0.0, "dimensions_of_bonding": 1, "is_polar": false, "nearest_neighbours_Å": {"Ga–Br": 2.28, "Mn–Br": 2.68}, "neighbours": {"Mn": "6 Br (4 at 2.68 and 2 at 2.75 Å) [MnBr₆ octahedron, angles 86 to 94°]", "Ga": "4 Br (1 at 2.28, 1 at 2.35 and 2 at 2.38 Å) [GaBr₄ tetrahedron, angles 100 to 113°]", "Br1": "1 Ga at 2.35 Å and 1 Mn at 2.75 Å (Ga–Br–Mn 123°)", "Br2": "1 Ga at 2.28 Å", "Br3": "1 Ga at 2.38 Å and 1 Mn at 2.68 Å (Ga–Br–Mn 86°)"}, "shortest_distances_of_other_pairs_Å": {"Mn–Ga": 3.45}, "lowest_mixture_of_other_formulas": [{"formula": "GaBr3", "space_group": "P2_1/c", "share_of_atoms": 0.727, "formation_energy_eV_per_atom": -0.912, "structure_is_from": "the Materials Project"}, {"formula": "MnBr2", "space_group": "P-3m1", "share_of_atoms": 0.273, "formation_energy_eV_per_atom": -1.259, "structure_is_from": "the Materials Project"}], "energy_above_that_mixture_meV_per_atom": -4}, "notes_on_the_results": {"notes": ["The lowest orders that were compared lie within 1 meV per magnetic atom of each other, so in this method the crystal would order only below about 10 K, if at all, unless other pairs of spins couple more strongly.", "The crystal's relaxation moved far from the starting structure.", "Through its 6 Br, Mn shares edges with 2 Ga, and corners with 2 Ga. Through its 4 Br, Ga shares an edge with 1 Mn, and a corner with 1 Mn.", "The strongest bonds, judged by their lengths, form chains, and the shortest contact between those is Br–Br at 3.88 Å.", "Occupations of the d shells' natural orbitals, out of 1 for each spin, with U = 1.7 eV on Mn: Mn, majority 1.00 × 5 and minority 0.11, 0.09, 0.02 × 3."]}, "run_times": {"relaxation_and_ground_state": ["The learned potential PET-OMat, first guess at the structure, which DFT may not use (11 atoms): 12 s on 4 vCPUs (AMD EPYC).", "r²SCAN+U+rVV10 single point, 6 runs (11 atoms, spin-polarised): from 8 s (36 k-points, light settings) to 14 s (30 k-points) on 4 vCPUs (Intel Xeon), summing to 65 s.", "r²SCAN+U+rVV10 single point, 11 runs (spin-polarised, light settings): from 4 s (11 atoms, 48 k-points) to 17 s (22 atoms, 3×3×3 k-mesh) on 16 vCPUs, summing to 1.9 min.", "r²SCAN+U+rVV10 relaxation, 5 runs (spin-polarised): from 10 s (11 atoms, 120 k-points, 2 steps) to 19 s (11 atoms, 30 k-points, 11 steps) on 16 vCPUs, summing to 70 s.", "r²SCAN+U+rVV10 single point with band energies, 2 runs (22 atoms, 72 k-points, spin-polarised): 13 s (bands at 5 k-points) and 52 s (bands at 58 k-points) on 16 vCPUs (AMD EPYC).", "Together these used 71 vCPU-minutes."]}}